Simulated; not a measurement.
{"material": "amorphous Bi₆₉Si₁₆Nb₁₅ oxide", "nominal_atomic_percent": {"Bi": 25.27, "Nb": 5.49, "O": 63.37, "Si": 5.86}, "how_its_cells_were_made": "The learned potential PET-MAD-S 1.6 cooled 6 melts of about 101 atoms (starting temperature 3400 to 4200 K) at 76 to 93 K/ps, with its pressure corrected to DFT's, to 45% of their starting temperature, and then to 300 K in a few ps. VASP, in r²SCAN+rVV10 without spin, then relaxed each glass's atoms and volume at 0 K. Springs kept the hot anions from pairing. So fast a quench leaves more disorder than a real glass has, and the composition may really crystallise or unmix.", "cell": "Number 6 of 6. One cell's values scatter about the glass's.", "atoms_in_the_cell": {"Bi": 25, "Nb": 5, "O": 62, "Si": 6}, "structure": {"method": "A learned potential's quench, last relaxed in r²SCAN+rVV10 by our DFT code.", "cubic_cell_side_angstrom": 11.678, "positions_angstrom": {"Bi": [[10.5, 5.94, 5.34], [2.19, 7.6, 10.12], [9.81, 10.01, 4.14], [7.57, 1.12, 10.03], [7.99, 1.13, 6.06], [10.1, 0.44, 1.46], [1.12, 10.7, 10.51], [5.06, 0.11, 0.92], [5.56, 5.47, 0.12], [8.92, 7.88, 0.62], [5.07, 10.4, 6.49], [6.84, 7.7, 9.17], [1.19, 8.68, 6.5], [10.53, 7.02, 9.13], [10.09, 10.47, 7.97], [1.45, 5.09, 7.27], [11.52, 1.98, 10.07], [2.08, 2.18, 1.39], [4.49, 1.95, 4.64], [6.97, 7.05, 3.58], [0.81, 9.15, 2.18], [11.41, 1.46, 5.22], [8.68, 4.07, 11.63], [6.22, 4.27, 8.39], [2.97, 6.28, 2.75]], "Nb": [[3.74, 2.17, 9.74], [10.96, 5.58, 1.82], [4.63, 6.84, 6.09], [5.25, 8.63, 0.66], [1.88, 0.61, 7.61]], "O": [[10.94, 11.61, 10.27], [3.13, 5.45, 0.64], [10.55, 11.05, 6.0], [1.1, 3.69, 5.62], [0.98, 7.08, 1.81], [5.48, 6.44, 7.72], [4.51, 3.93, 9.63], [8.81, 8.07, 10.13], [1.56, 0.6, 5.72], [7.42, 6.29, 0.99], [2.73, 9.05, 3.28], [4.08, 9.91, 11.67], [11.65, 9.05, 4.1], [4.92, 7.0, 1.74], [5.04, 7.34, 10.85], [3.83, 8.51, 6.26], [5.2, 9.61, 2.48], [0.12, 1.46, 7.87], [9.45, 2.1, 10.96], [7.95, 3.26, 6.23], [6.93, 5.69, 9.85], [5.63, 3.69, 5.0], [7.11, 3.07, 1.09], [8.29, 7.06, 7.64], [9.91, 6.76, 2.74], [7.95, 0.71, 2.09], [6.93, 9.2, 0.29], [6.66, 7.96, 5.67], [2.78, 4.13, 3.42], [10.73, 0.24, 3.52], [7.77, 2.78, 3.73], [10.16, 9.98, 1.74], [0.81, 6.7, 5.72], [3.03, 2.2, 7.92], [5.59, 1.68, 2.76], [2.05, 0.87, 9.72], [0.27, 5.01, 3.53], [0.64, 1.03, 0.49], [5.07, 6.46, 4.24], [3.42, 11.5, 2.26], [10.38, 6.22, 0.1], [1.38, 5.68, 10.28], [4.26, 10.92, 4.62], [7.72, 5.34, 4.56], [8.2, 9.67, 6.97], [5.88, 0.94, 5.97], [9.24, 7.83, 5.27], [2.29, 3.28, 10.89], [8.31, 0.81, 8.09], [3.29, 5.65, 6.11], [3.45, 11.17, 7.44], [1.83, 7.33, 8.1], [1.02, 10.57, 8.32], [5.3, 1.24, 9.46], [0.84, 2.37, 3.45], [0.79, 4.3, 0.91], [0.27, 8.44, 10.31], [3.81, 1.46, 11.67], [9.89, 4.04, 1.75], [7.35, 3.13, 9.8], [10.89, 8.48, 7.53], [10.93, 5.38, 7.41]], "Si": [[8.13, 8.14, 6.42], [1.9, 4.74, 11.5], [3.86, 10.21, 3.22], [7.16, 2.08, 2.38], [1.3, 3.84, 4.02], [7.23, 3.84, 4.87]]}}, "density": {"method": "The volume that VASP's r²SCAN+rVV10 gave after the learned potential's quench.", "known_error": "It was 4% from the measured density (root mean square) in 45 oxide glasses and dense films.", "g_per_cm3": 7.14}, "thermal_conductivity": {"method": "Calculated by the harmonic theory of Allen and Feldman, in r²SCAN+rVV10 without spin, by our plane-wave PAW DFT code. That relaxed the cell's atoms again at its volume, to 0.003 eV/Å, and found its force constants by perturbation theory, at 500 eV and Γ. They were interpolated to 4×4×4 wavevectors, with the long-ranged forces of the Born charges. A mode's diffusivity sums its couplings to the others by the heat flux, and we gave that sum's delta function a Gaussian's standard deviation of 0.93 meV, which is four spacings of the lower half of the modes. The modes have Bose–Einstein statistics, and the structure is frozen at every temperature. Anharmonicity, the long free paths of sound waves, any electrons' heat and a film's interfaces are left out.", "known_error": "It usually reads low, and it failed its check on films. For about 55 bulk oxide glasses at room temperature, it gave a median 0.8 of the measured value, and 0.65 to 1.1 for eight in ten. About a quarter of those were measured as diffusivities, which we multiplied by our own heat capacities. For 19 oxide and nitride films the median was 0.8 too, but that range was 0.5 to 1.6, and it predicted the changes between one laboratory's films no better than assuming none. In–Zn and In–Ga–Zn oxides read 0.45 to 0.75, and no oxide of Hf or Zr could be checked. Other temperatures are nearly unchecked, and the cold values can be much lower still, as Si₃N₄'s was at 100 K.", "cautions": ["Some of these results are doubtful; see the notes after them."], "at_300_k_w_per_m_k": 0.463, "along_x_y_and_z_at_300_k_w_per_m_k": [0.473, 0.438, 0.479], "by_temperature_w_per_m_k": {"100 K": 0.269, "150 K": 0.346, "200 K": 0.4, "250 K": 0.437, "300 K": 0.463, "400 K": 0.495, "500 K": 0.513, "600 K": 0.524}, "notes_on_the_results": {"cautions": ["In this cell, some interpolated modes away from Γ are imaginary, and are left out."]}}, "dielectric_response": {"method": "Perturbation theory in r²SCAN+rVV10 by our DFT code, on a shifted 2×2×2 mesh, with the ions' part from the harmonic modes at Γ. One soft mode can dominate that part in a cell.", "known_error": "These weren't themselves checked against measurements. In 356 oxide cells both constants were a median 2% above those of a method in VASP, whose static constant erred by about 25% against measured oxides. That one was 1.6 to 1.8 times too high for five of nine films with much La or Zr, and only 0.4 to 0.6 of the four highest measured constants, those of Nb₂O₅, SrTa₂O₆, LaLuO₃ and a bismuth borate.", "electronic_dielectric_constant": 4.6, "static_dielectric_constant": 26.5, "mean_born_charges_e": {"Bi": 3.98, "Nb": 5.66, "O": -2.4, "Si": 3.47}}, "run_times": ["r²SCAN+rVV10 relaxation, perturbation theory with a field and Allen–Feldman sums in our DFT code (98 atoms): 743 s on 16 vCPUs (AMD EPYC)."]}